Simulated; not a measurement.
{"formula": "Sr3Ag4Sn4", "space_group": "Immm", "property": "orbital make-up of the electronic states", "method": {"name": "r²SCAN, with Löwdin's projections of the states", "program": "our DFT code", "known_error": "In our tests on 61 crystals, our DFT code and VASP agreed within 0.05 eV on a centre and 1 point on a share nine times in ten, but another choice of orbitals often changes a share by 10 to 60% of itself, and typically moves a centre by 0.1 eV, or by 0.3 for an early metal's d and 0.7 for a metal's p."}, "notes": ["Our DFT code projects the states on free atoms' orbitals, made orthogonal by Löwdin's method, and our own script averages over energy, so counts and shares are approximate.", "A shell's centre is the mean energy of the middle 80% of its filled states, over all its element's atoms, and its marks are the means around their 10% and 90% points. Its count includes its share of the bonds, so a formally empty shell has one too.", "Energies are from the Fermi level, and states are counted down to −12 eV, or −17 for Sn 5s and Sn 5p. A shell may have gaps between its marks, so its centre is a mean and needn't be a level. Weight in a distant band can pull a mark far out, and the centre too.", "Densities of states are of both spins, and are converged to about 5%, except beside narrow peaks and in dips. Those at the Fermi level are averaged over about 0.1 eV, so beside a steep edge they take in its tail.", "The rest of the states lies in shells that aren't named, such as most elements' outer s, or in no orbital, as between the atoms. Most metals' empty p shells aren't projected on, so their neighbours' counts and shares take in part of that weight.", "The empty d shell of Sr is projected on for the shares, and not for the counts.", "The d shell of Sr is wide enough to take in part of the neighbours' states, so its weight at the Fermi level can be too high.", "These states are calculated without spin–orbit coupling, which would split Sn 5p."], "caution": "The crystal's structure or ground state is in some doubt; see the notes after the results.", "structure": {"cell": {"a": 4.363, "b": 4.805, "c": 28.818}, "sites": [["Sr", "2a", 0, 0, 0], ["Sr", "4j", 0.5, 0, 0.3539], ["Ag", "4i", 0, 0, 0.4512], ["Ag", "4j", 0.5, 0, 0.1893], ["Sn", "4i", 0, 0, 0.2531], ["Sn", "4j", 0.5, 0, 0.094]], "relaxed_in": "r²SCAN", "starting_structure": "a calculated one from the Alexandria database"}, "values": {"filled_shells": {"Ag 4d": {"electrons_per_atom": 9.8, "centre_eV": -5.0, "lower_mark_eV": -5.5, "upper_mark_eV": -4.2}, "Sn 5s": {"electrons_per_atom": 1.6, "centre_eV": -7.13, "lower_mark_eV": -9.1, "upper_mark_eV": -2.5}, "Sn 5p": {"electrons_per_atom": 3.4, "centre_eV": -2.18, "lower_mark_eV": -5.6, "upper_mark_eV": -0.4}}, "states_at_the_fermi_level_per_eV_per_atom": 0.49, "mean_states_per_eV_per_atom_in_ranges_from_the_fermi_level": {"−1.5 to 0 eV": 0.5, "−0.3 to 0 eV": 0.48, "0 to 0.3 eV": 0.43, "0 to 1.5 eV": 0.35}, "shares_at_the_fermi_level_percent": {"Sn 5p": 50, "Sr 4d": 26, "Ag 4d": 5, "Sn 5s": 4, "the rest": 15}, "states_at_the_fermi_level_per_eV_per_atom_of_its_element": {"Sr 4d": 0.47, "Ag 4d": 0.066, "Sn 5s": 0.052, "Sn 5p": 0.67}}, "ground_state": {"method": "r²SCAN", "program": "our DFT code", "energy_above_hull_meV_per_atom": 73, "magnetic_order": "none"}, "notes_on_the_results": {"notes": ["Within 1.5 eV of the Fermi level the density of states, per eV and atom and averaged over about 0.1 eV, is highest (0.57) at −0.95 eV. It stays above half of that from −2.68 to +0.97 eV, which reaches beyond those 1.5 eV. Within 1.5 eV of the Fermi level it is lowest (0.21) at +1.35 eV.", "The remaining notes are on the crystal's structure and ground state.", "Another structure of this formula, one from Alexandria in space group Immm too but with its atoms arranged differently, lies 41 meV per atom below the crystal."]}, "run_times": {"this_property": ["Our DFT code, r²SCAN single point with density of states, 2 runs (11 atoms, 8×8×8 k-mesh, 15×15×15 k-mesh for the density of states): 2.5 to 2.9 min each on 16 vCPUs (Intel Xeon).", "Of these, the runs added for the analysis of the shells (methods run: r²SCAN) used 47 vCPU-minutes.", "Of these, the runs added for the analysis of the Fermi level (methods run: r²SCAN) used 41 vCPU-minutes.", "A calculation may also rest on runs that weren't added for it."]}}